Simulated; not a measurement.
{"material": "amorphous SiO₂/largely crystalline HfO₂ with an oxide layer of V, at 3.6×10¹⁴ cations/cm²", "family": "thinner and thicker dipole layers between amorphous silica and largely crystalline hafnia", "design": {"dopant": "V", "codopant": null, "share": 50, "cations": 4}, "added_cations_1e14_per_cm2": {"V": 3.63}, "method": "Learned potentials made this structure. NEP89 quenched the two films, and PET-MAD relaxed them, and then, with every mass set to 25 u, melted the middle of the stack at 5000 K, held it at 3200 K for 4.5 ps, cooled it to 1400 K in 9 ps and then to 100 K, and relaxed it. r²SCAN at 500 eV (PAW, Γ point, dipole correction) then relaxed it for up to 12 steps, towards 0.12 eV/Å. Atoms tagged 0 stayed where the potentials put them, and those tagged 2 moved as one body. The undoped stacks' and crystalline oxides' values were calculated beforehand in the DFT code, with the same PAW files. A threshold shift is the vacuum step of a blank, which is the same stack with a layer of HfO₂, less this stack's. The blank's layer has as many cations as this one. What HSE06 adds to the blank is taken from a blank with eight. No cell was tested for whether bonds still join the silica to the hafnia.", "check_against_measurements": "At this dose the method failed its check. With La, Al and Y, mean shifts from the blank were 0.165 V off, where predicting no shift gives 0.166, though the three came out in the measured order. From the stack with no layer, which wasn't the check's zero, they were 0.05 V off. The measured values were interpolated or scaled from other doses, and the other elements and quantities are unchecked at this one. No measured shift was compared for V.", "limits": "There is no silicon channel, gate metal or fixed charge, and the layer was put at the interface by hand. The potentials have no explicit long-range electrostatics. PET-MAD's energies favour large dipoles more than r²SCAN's do, so it probably exaggerates differences between layers. The slab's free faces can set its gap. The melt's height is fixed by an assumed volume for each oxide, which the added thickness mostly repeats.", "note": "This is one small glass. Its step scatters from glass to glass by 0.6 to 1.2 V, depending on the layer, so only the mean of many is a prediction. A state's shares are as the DFT code divides it among the atoms, and another division would give other shares.", "zero_of_the_shifts": "The blank only adds HfO₂ to HfO₂, which should shift nothing, yet its vacuum step lies 0.21 ± 0.05 V from that of the stack with no layer, for an unknown cause. So the zero of these shifts is unsure by about that much, and those from the blank were mostly more negative than the measured ones. This layer's mean shift is negative from the blank and positive from the stack with no layer, so the calculation doesn't show which way it moves a threshold.", "threshold_shift_of_all_cells_V": {"mean": -0.183, "standard_error": 0.064, "cells": 127, "mean_from_the_stack_with_no_layer": 0.032}, "r2SCAN": {"vacuum_step_hafnia_less_silica_eV": -0.823, "slab_gap_eV": 1.833, "highest_filled_state_shares": {"Si": 0.0, "O": 0.95, "Hf": 0.05, "V": 0.0}, "lowest_empty_state_shares": {"Si": 0.0, "O": 0.24, "Hf": 0.03, "V": 0.73}, "threshold_shift_V": -1.135, "largest_force_left_eV_per_angstrom": 0.113, "dopants": {"V": {"effective_coordination_number": 3.9, "oxygen_bond_angstrom": 1.718, "share_of_its_oxygens_on_Si": 0.07, "share_of_its_oxygens_on_Hf": 0.73}}, "Si_O_Si_bridges": 46, "oxygens_on_one_Si": 5, "O_O_bonds": 0}, "structure_from_the_learned_potentials": {"cell_angstrom": [10.5, 10.5, 28.0], "elements": "Si Si Si O Si O Si O O O O Si Si Si Si O O Si O Si Si O O Si O Si O O Si O O Si O Si O Si Si O Si Si Si O O O O O O O O Si O O O O Si O O O O O O O O O O O O O O O O O O Hf Hf O O O O O O O O O Hf O O O O O O O O Hf O O O Hf O Hf O O Hf O Hf Hf Hf O O O Hf O O Hf Hf O O Hf O O Hf Hf O O O Hf Hf O O Hf Hf O Hf O O O O Hf Hf O O Hf O O O V O O O O O V V O O O V O", "tags": "10111100011101110101110110100110100001000111000001010100100100000101011121111211211122212221211122121122112222222211222211212111121121211212122111111111111111", "positions_angstrom": [[2.949, 7.062, 11.124], [4.583, 10.281, 6.049], [5.897, 6.68, 11.195], [0.48, 0.213, 11.45], [8.716, 8.148, 11.92], [8.252, 3.886, 10.033], [7.96, 3.932, 8.434], [3.571, 0.845, 5.291], [2.392, 4.998, 7.553], [4.991, 2.648, 11.511], [5.974, 6.88, 9.611], [7.766, 4.114, 13.993], [2.43, 1.911, 5.808], [5.382, 3.9, 12.451], [3.908, 2.626, 10.331], [3.131, 1.187, 9.99], [4.439, 0.126, 7.652], [1.585, 4.341, 11.724], [9.932, 1.533, 7.307], [9.156, 3.636, 11.353], [9.392, 0.59, 11.204], [4.431, 7.114, 11.731], [4.771, 2.489, 8.829], [0.936, 9.185, 11.163], [4.073, 4.5, 13.192], [3.667, 1.329, 8.453], [3.152, 6.599, 9.597], [2.744, 3.464, 5.379], [8.448, 7.494, 6.605], [8.789, 7.694, 13.555], [6.159, 1.482, 15.847], [3.612, 7.319, 6.336], [1.896, 5.99, 11.787], [7.721, 10.218, 5.867], [0.664, 5.128, 5.687], [2.115, 6.365, 8.384], [6.062, 6.389, 8.074], [9.109, 2.057, 11.843], [2.249, 4.91, 5.928], [8.604, 1.15, 8.161], [9.87, 1.815, 5.703], [2.768, 3.718, 10.742], [0.439, 8.861, 9.661], [8.975, 7.317, 10.49], [9.361, 3.34, 5.366], [0.924, 1.578, 5.238], [7.606, 2.42, 7.976], [9.434, 7.773, 7.883], [8.337, 8.736, 5.565], [10.08, 7.529, 9.301], [4.711, 6.505, 7.214], [6.04, 5.11, 11.583], [7.852, 10.403, 7.48], [8.534, 9.789, 11.732], [9.651, 4.77, 6.109], [9.295, 4.494, 7.682], [0.648, 6.33, 9.077], [6.132, 10.405, 5.522], [3.072, 6.178, 5.279], [8.59, 4.514, 12.611], [4.128, 8.732, 5.749], [7.008, 7.414, 7.299], [8.808, 6.131, 5.775], [6.715, 4.896, 8.064], [2.352, 7.602, 7.345], [0.056, 8.23, 12.174], [8.712, 0.802, 5.124], [2.428, 8.601, 11.356], [2.51, 1.845, 7.435], [9.029, 0.777, 9.647], [6.98, 7.608, 12.025], [0.16, 4.095, 10.961], [8.863, 1.7, 22.803], [3.303, 6.659, 18.796], [8.826, 10.452, 18.734], [3.206, 2.526, 16.567], [6.89, 0.1, 17.899], [8.832, 3.451, 20.848], [10.169, 5.124, 19.25], [0.829, 8.671, 15.215], [1.178, 8.686, 22.876], [4.716, 8.918, 19.259], [7.709, 8.456, 18.853], [10.137, 7.166, 17.166], [4.987, 5.189, 21.333], [8.866, 8.693, 22.812], [8.83, 10.44, 20.856], [9.691, 10.254, 17.034], [6.107, 3.442, 21.036], [3.617, 1.693, 22.815], [8.836, 6.951, 20.847], [7.505, 5.644, 18.106], [0.862, 6.945, 21.047], [0.584, 8.89, 17.186], [1.366, 3.798, 13.206], [6.934, 7.551, 16.291], [3.618, 8.684, 22.803], [7.576, 6.942, 22.429], [2.338, 6.515, 14.38], [10.243, 5.197, 21.334], [10.271, 5.575, 14.752], [4.923, 1.583, 18.993], [7.571, 3.446, 22.429], [3.584, 6.922, 20.855], [9.017, 6.779, 18.699], [3.776, 3.422, 18.561], [10.243, 8.692, 21.346], [3.577, 10.446, 20.858], [3.578, 3.433, 20.849], [3.616, 5.18, 22.809], [10.243, 1.694, 21.341], [1.176, 1.695, 22.871], [1.173, 5.195, 22.867], [7.574, 10.444, 22.437], [6.101, 8.676, 17.804], [1.158, 1.722, 14.877], [0.855, 3.444, 21.05], [2.328, 10.44, 22.446], [6.427, 8.69, 22.86], [0.856, 10.442, 21.063], [0.592, 3.343, 18.689], [6.914, 7.558, 14.346], [6.422, 5.193, 22.858], [2.311, 4.879, 18.509], [8.863, 5.201, 22.8], [0.435, 7.239, 14.045], [6.095, 5.52, 16.834], [3.757, 0.645, 14.588], [10.094, 1.635, 19.225], [2.326, 6.936, 22.44], [3.295, 10.421, 18.696], [8.736, 3.169, 14.835], [4.986, 1.694, 21.339], [10.144, 8.84, 19.217], [6.424, 1.699, 22.862], [2.322, 2.017, 18.948], [7.748, 2.385, 18.272], [4.994, 8.688, 21.336], [0.15, 3.658, 14.879], [6.102, 10.443, 21.052], [0.417, 3.474, 16.807], [2.327, 3.44, 22.438], [6.108, 6.939, 21.038], [4.79, 7.006, 17.478], [4.726, 5.176, 19.233], [5.229, 0.161, 15.365], [7.159, 5.403, 14.855], [4.617, 10.015, 16.871], [5.587, 3.522, 17.385], [2.052, 0.128, 17.009], [6.439, 3.312, 13.504], [2.477, 1.28, 15.745], [3.823, 5.748, 14.435], [4.113, 5.04, 15.904], [2.335, 8.516, 18.422], [6.172, 9.514, 14.529], [6.353, 1.887, 17.725], [5.019, 6.944, 14.273]]}, "structure_after_r2SCAN": {"cell_angstrom": [10.5, 10.5, 28.0], "elements": "Si Si Si O Si O Si O O O O Si Si Si Si O O Si O Si Si O O Si O Si O O Si O O Si O Si O Si Si O Si Si Si O O O O O O O O Si O O O O Si O O O O O O O O O O O O O O O O O O Hf Hf O O O O O O O O O Hf O O O O O O O O Hf O O O Hf O Hf O O Hf O Hf Hf Hf O O O Hf O O Hf Hf O O Hf O O Hf Hf O O O Hf Hf O O Hf Hf O Hf O O O O Hf Hf O O Hf O O O V O O O O O V V O O O V O", "tags": "10111100011101110101110110100110100001000111000001010100100100000101011121111211211122212221211122121122112222222211222211212111121121211212122111111111111111", "positions_angstrom": [[3.093, 7.082, 11.11], [4.583, 10.281, 6.049], [6.052, 6.667, 11.227], [0.629, 0.235, 11.32], [8.933, 8.142, 11.926], [8.356, 3.887, 10.016], [7.96, 3.932, 8.434], [3.571, 0.845, 5.291], [2.392, 4.998, 7.553], [5.139, 2.648, 11.49], [6.043, 6.856, 9.626], [8.097, 4.014, 13.959], [2.43, 1.911, 5.808], [5.646, 3.831, 12.478], [4.016, 2.626, 10.343], [3.178, 1.21, 10.016], [4.439, 0.126, 7.652], [1.742, 4.364, 11.686], [9.932, 1.533, 7.307], [9.334, 3.647, 11.29], [9.525, 0.587, 11.163], [4.563, 7.083, 11.733], [4.771, 2.489, 8.829], [1.096, 9.207, 11.072], [4.425, 4.37, 13.393], [3.667, 1.329, 8.453], [3.172, 6.569, 9.592], [2.744, 3.464, 5.379], [8.448, 7.494, 6.605], [9.098, 7.549, 13.488], [6.892, 1.393, 15.81], [3.612, 7.319, 6.336], [2.03, 6.043, 11.872], [7.721, 10.218, 5.867], [0.664, 5.128, 5.687], [2.115, 6.365, 8.384], [6.062, 6.389, 8.074], [9.302, 2.072, 11.776], [2.249, 4.91, 5.928], [8.604, 1.15, 8.161], [9.87, 1.815, 5.703], [2.952, 3.802, 10.724], [0.571, 8.85, 9.58], [9.104, 7.332, 10.488], [9.361, 3.34, 5.366], [0.924, 1.578, 5.238], [7.606, 2.42, 7.976], [9.434, 7.773, 7.883], [8.337, 8.736, 5.565], [10.148, 7.55, 9.269], [4.711, 6.505, 7.214], [6.214, 5.097, 11.621], [7.852, 10.403, 7.48], [8.717, 9.786, 11.765], [9.651, 4.77, 6.109], [9.295, 4.494, 7.682], [0.657, 6.307, 9.058], [6.132, 10.405, 5.522], [3.072, 6.178, 5.279], [8.842, 4.521, 12.574], [4.128, 8.732, 5.749], [7.008, 7.414, 7.299], [8.808, 6.131, 5.775], [6.715, 4.896, 8.064], [2.352, 7.602, 7.345], [0.264, 8.258, 12.108], [8.712, 0.802, 5.124], [2.598, 8.634, 11.265], [2.51, 1.845, 7.435], [9.041, 0.741, 9.634], [7.164, 7.579, 12.038], [0.335, 4.13, 10.893], [9.695, 1.629, 22.753], [4.01, 6.57, 18.776], [9.65, 10.379, 18.681], [3.849, 2.505, 16.562], [7.71, 0.064, 17.857], [9.665, 3.38, 20.798], [10.949, 5.062, 19.215], [1.342, 8.523, 15.065], [2.011, 8.615, 22.826], [5.538, 8.908, 19.234], [8.503, 8.394, 18.771], [10.995, 7.033, 17.164], [5.82, 5.117, 21.282], [9.699, 8.621, 22.762], [9.662, 10.368, 20.806], [10.452, 10.148, 16.957], [6.94, 3.37, 20.986], [4.45, 1.622, 22.764], [9.668, 6.879, 20.797], [8.291, 5.581, 18.066], [1.695, 6.873, 20.997], [1.352, 8.793, 17.069], [1.592, 3.741, 13.131], [7.553, 7.439, 16.259], [4.451, 8.612, 22.753], [8.409, 6.87, 22.379], [2.682, 6.268, 14.507], [11.075, 5.125, 21.284], [10.593, 5.526, 14.718], [5.75, 1.524, 18.973], [8.404, 3.375, 22.379], [4.416, 6.851, 20.804], [9.802, 6.711, 18.652], [4.532, 3.3, 18.513], [11.075, 8.62, 21.295], [4.41, 10.374, 20.808], [4.411, 3.361, 20.799], [4.449, 5.108, 22.759], [11.076, 1.623, 21.291], [2.009, 1.623, 22.821], [2.006, 5.123, 22.816], [8.407, 10.372, 22.387], [6.873, 8.656, 17.758], [1.77, 1.772, 14.902], [1.688, 3.373, 21.0], [3.16, 10.368, 22.396], [7.26, 8.618, 22.81], [1.689, 10.37, 21.013], [1.336, 3.303, 18.642], [7.272, 7.397, 14.349], [7.254, 5.121, 22.808], [3.054, 4.742, 18.572], [9.696, 5.129, 22.749], [0.838, 7.108, 13.912], [6.715, 5.442, 17.007], [4.4, 0.624, 14.575], [10.895, 1.557, 19.166], [3.159, 6.864, 22.389], [4.045, 10.346, 18.662], [9.134, 3.103, 14.772], [5.819, 1.622, 21.288], [10.963, 8.783, 19.148], [7.257, 1.628, 22.812], [3.131, 1.86, 18.923], [8.535, 2.375, 18.221], [5.827, 8.616, 21.286], [0.539, 3.625, 14.884], [6.935, 10.372, 21.002], [0.98, 3.484, 16.79], [3.159, 3.369, 22.387], [6.941, 6.867, 20.988], [5.51, 7.024, 17.545], [5.537, 5.099, 19.097], [5.883, 0.132, 15.336], [7.492, 5.26, 14.862], [5.348, 9.995, 16.872], [6.314, 3.4, 17.323], [2.777, 0.06, 16.928], [6.798, 3.193, 13.405], [3.117, 1.282, 15.704], [4.229, 5.653, 14.61], [4.617, 5.086, 16.135], [3.118, 8.444, 18.365], [6.734, 9.411, 14.521], [7.154, 1.813, 17.692], [5.331, 6.906, 14.276]]}, "run_times": ["melt and quench of 2 cells with the learned potential PET-MAD, 64 runs (158 atoms): 4,164 to 5,514 s each on 4 vCPUs (AMD EPYC).", "r²SCAN relaxation, 128 runs (158 atoms): 107 to 878 s each on 16 vCPUs (AMD EPYC, Intel Xeon).", "HSE06 single point, 4 runs (158 atoms): 490 to 1,251 s each on 16 vCPUs (AMD EPYC, Intel Xeon)."]}